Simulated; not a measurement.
{"formula": "Al5O6(BO3)", "space_group": "Cmc2_1", "property": "elastic stiffness", "method": {"name": "r²SCAN, from the stresses under strains of about 1% with the atoms relaxed, at 0 K", "program": "dft", "known_error": "In our tests of r²SCAN on semiconductors and insulators without moments, the bulk modulus was typically 6% from the measured one (167 crystals), and the shear modulus 4%, mostly too high (57)."}, "notes": ["The constants are the independent ones, in Voigt's notation, with x along a and y in the plane of a and b.", "The first three moduli are a polycrystal's, as Hill's means of Reuss's and Voigt's bounds, and they give the sound speeds and the Debye temperature. The hydrostatic bulk modulus is a single crystal's, in the limit of zero pressure. The minimum conductivity is Cahill's estimate of what vibrations alone would carry in the same solid fully disordered, at high temperature, and isn't the crystal's.", "An elastically stable crystal can still have unstable vibrations.", "The remaining notes are on the crystal's structure and ground state.", "The gap in r²SCAN is typically 20 to 30% too narrow, by our tests."], "values": {"bulk_modulus_GPa": 174, "shear_modulus_GPa": 84.3, "young_modulus_GPa": 218, "poisson_ratio": 0.29, "elastically_stable": true, "elastic_constants_GPa": {"C11": 341, "C12": 112, "C13": 134, "C22": 240, "C23": 124, "C33": 267, "C44": 84.3, "C55": 102, "C66": 81.6}, "density_g_per_cm3": 2.94, "hydrostatic_bulk_modulus_GPa": 172, "bulk_modulus_bounds_GPa": [172, 176], "shear_modulus_bounds_GPa": [83.1, 85.5], "universal_anisotropy_index": 0.17, "bulk_over_shear_modulus": 2.07, "young_moduli_along_x_y_z_GPa": [260, 173, 182], "linear_compressibilities_along_x_y_z_per_TPa": [1.35, 2.57, 1.88], "longitudinal_sound_speed_km_per_s": 9.88, "transverse_sound_speed_km_per_s": 5.36, "mean_sound_speed_km_per_s": 5.98, "debye_temperature_K": 802, "minimum_lattice_thermal_conductivity_W_per_m_K": 2.3}, "measured": ["Measured: Poisson's ratio 0.258 (ceramic, 99% dense).", "Measured: Young's modulus 214 GPa (ceramic, 99% dense).", "Measured: bulk modulus 148 GPa (ceramic, 99% dense).", "Measured: density 2.92 g/cm³ (ceramic, 99% dense).", "Measured: shear modulus 85 GPa (ceramic, 99% dense)."], "structure": {"cell": {"a": 5.678, "b": 14.997, "c": 7.698}, "sites": [["Al", "4a", 0, 0.0563, 0.0001], ["Al", "4a", 0, 0.2031, 0.3508], ["Al", "4a", 0, 0.2444, 0], ["Al", "8b", 0.248, 0.116, 0.6844], ["B", "4a", 0, 0.4847, 0.4623], ["O", "4a", 0, 0.0456, 0.6115], ["O", "4a", 0, 0.1478, 0.1473], ["O", "4a", 0, 0.1695, 0.8161], ["O", "4a", 0, 0.3088, 0.2489], ["O", "4a", 0, 0.4536, 0.0911], ["O", "8b", 0.2104, 0.4523, 0.398], ["O", "8b", 0.2428, 0.1903, 0.4843]], "relaxed_in": "r²SCAN", "starting_structure": "a calculated one from the Materials Project"}, "ground_state": {"method": "r²SCAN", "program": "dft", "energy_above_hull_meV_per_atom": 0, "magnetic_order": "none"}, "run_times": {"this_property": ["r²SCAN relaxation in a fixed cell for the elastic constants, 4 runs (30 atoms, 72 k-points, 5 steps): 4 s each on one H100 GPU, summing to 15 s.", "r²SCAN relaxation in a fixed cell for the elastic constants (30 atoms, 72 k-points, 5 steps): 41 s on 16 vCPUs (Intel Xeon).", "r²SCAN relaxation in a fixed cell for the elastic constants, 2 runs (30 atoms, 72 k-points): 42 s (1 step) and 4.6 min (4 steps) on 4 vCPUs.", "Together these used 32 vCPU-minutes and 15 s of an H100."]}}